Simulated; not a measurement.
{"film": "amorphous InGaZnO₄ of low density (5.24 g/cm³)", "defect": "an oxygen vacancy", "method": "Plane-wave PAW DFT in VASP 6.6.1, with the potentials In_d, Ga_d_GW, Zn, O and H, at 450 eV, in a periodic amorphous cell of about 72 metal atoms, made self-consistent at the one k-point (¼, ¼, ¼). Each run begins with a rough one in PBEsol, which in a charged cell gives a BRMIX warning, as it starts from neutral atoms. Every run is a single point at a structure that r²SCAN relaxed in our DFT code, in a cell that a learned potential had quenched. A defect's structure is a minimum from a search about one site. It needn't be the lowest there, nor its charge the stable one. The cell has one defect for about 100 O, and a uniform background cancels any charge. Its O are matched to the perfect film's by the least movement, which also names any vacant site, and a distance from the defect is from the nearest of that site and its H. r²SCAN and LAK are meta-GGAs, and HSE06 is a screened hybrid. A quadrupole coupling, as NMR sees it, is C_Q = eQV_zz/h, where V_zz is the largest principal value in size of the electric field gradient at the nucleus, with the atoms at rest and no spin. η is that tensor's asymmetry, from 0 to 1, and near 1 the sign of C_Q means little. Q is 2.85783 for ²H, −25.58 for ¹⁷O, 772 for ¹¹⁵In, 107 for ⁷¹Ga and 122 for ⁶⁷Zn, in mb (Pyykkö, Mol. Phys. 116, 1328, 2018), the last good to 8%. The cores are frozen, so their polarisation is left out. The atoms described are any H, any hydroxyl's O, the nearest metal to any H on metal and, where electrons are trapped, the nearby metal or pair of metals whose spheres gain most s electrons in r²SCAN. Beside an H, those must also match the metals that hold the electrons in our DFT code. If that leaves no O or no metal, the most changed one is added, which is that within 4 Å whose 1s level the defect moves most, up or down. In, Ga and Zn count as bonded to O within 2.65, 2.35 and 2.5 Å, and to H within 2.45, 2.2 and 2.25, and H to O within 1.3.", "film's_making": "The film is modelled by 8 cubic, periodic and stoichiometric cells of 168 atoms, with no surface and no hydrogen of their own. A learned potential cooled each from a melt, at 10 K/ps from 1,900 to 700 K, in a swollen box that it then released, which left it less dense, with wider voids. r²SCAN relaxed the cells to zero pressure, though a cube keeps a shear stress of about 1 GPa, and aged them: it put a vacancy (neutral, and +2) or a proton at each O, or a hydride beside each metal atom, relaxed, undid that and relaxed again, and kept any form that was over 0.04 eV lower with no O–O or metal–metal bond. A wider search can still find lower ones. A sputtered or ALD film isn't made so, and its structure may differ.", "known_errors": "Against PySCF's r²SCAN with all electrons in 11 small molecules, the gradients at In, Ga and Zn were on average 10 to 12% too small with the usual potentials, and 2 to 4% with semicore ones, which free the next s and p shells. With either they were about 4% too small at O, and 3% too large at H. In four cells of amorphous InGaZnO₄, semicore potentials raised In's by 10%, Ga's by 9% and Zn's by 4%. No value here is corrected for that. In five defects' cells with the usual potentials, a cutoff of 600 eV or four k-points moved an element's in r²SCAN by under 1% on average. No larger cell was tried, and no second code has repeated a film.", "lab_check": "Against seven measured couplings of Zn, Ga and O in crystalline oxides and hydroxides, r²SCAN's median miss was 20%, which misses our bar of 15%, LAK's 20% and HSE06's 18%. r²SCAN's were 20 to 26% too small at three Ga, 43% at the one Zn, and up to 17% too large at three O. With semicore potentials, which we tried afterwards, its median miss was 18%. We found none at In or H, or in a film.", "series": "Quadrupole couplings: oxygen vacancies in amorphous InGaZnO₄ of low density (5.24 g/cm³)", "cell": {"name": "cell 5, site 109", "atoms_with_no_defect": "In24 Ga24 Zn24 O96", "side_Å": 13.19, "film's_density_g/cm³": 5.24}, "charge": "0", "metals_about_the_vacant_site_in_the_perfect_film": "Ga2Zn", "atoms_within_4_Å_of_the_defect_or_described_below,_by_their_numbers_in_this_cell,_xyz_in_Å": "the vacant site: 0.00 0.00 0.00; Ga 27: 0.01 1.14 -0.91; Ga 33: 1.51 -0.57 -0.02; Zn 67: -1.20 -1.49 -0.27; O 93: -1.41 0.14 -1.61; O 87: 0.65 -2.20 0.55; O 132: -0.30 2.81 -0.03; O 140: 2.10 -0.92 -1.80; O 147: -2.36 1.33 1.43; Zn 62: -0.78 2.27 1.92; O 101: 2.82 -0.10 1.26; O 116: 0.74 1.81 -2.48; O 146: -0.93 -2.72 -1.77; O 113: -3.03 -1.51 0.25; O 80: 1.05 2.22 2.56; Ga 26: -3.60 0.17 0.77; Zn 52: 2.21 0.61 -2.92; Ga 43: 2.53 1.08 2.70; Zn 63: -3.17 0.86 -2.23", "about_this_form": ["The perfect film here is a lower form of the cell, to which the search for this defect led."], "nuclei": [{"nucleus": "¹⁷O of atom 132", "is": "the most changed O within 4 Å", "neighbours_(and_how_many_O_each_metal_has)": "Ga at 1.92 Å (3 O), Zn at 1.93 Å (3 O), Zn at 1.94 Å (4 O), Zn at 2.08 Å (4 O)", "from_the_defect_Å": 2.83, "in_the_perfect_film": "Zn at 1.85 Å (3 O), Ga at 1.88 Å (4 O), Zn at 2.00 Å (4 O), Zn at 2.09 Å (4 O)", "moved_from_there_Å": 0.31, "in_the_perfect_film_in_r²SCAN": {"C_Q_MHz": -2.27, "η": 0.53}, "C_Q_MHz": {"r²SCAN": 2.72, "LAK": 2.52, "HSE06": 2.81}, "η": {"r²SCAN": 0.75, "LAK": 0.83, "HSE06": 0.77}}, {"nucleus": "⁷¹Ga of atom 33", "is": "a metal with a share of the trapped electrons", "neighbours": "O at 1.90, 1.90 and 1.93 Å; nearest metal Ga at 2.44 Å", "from_the_defect_Å": 1.62, "in_the_perfect_film": "O at 1.85, 1.85, 1.87 and 1.89 Å; nearest metal Zn at 2.82 Å", "moved_from_there_Å": 0.33, "s_electrons_gained_in_r²SCAN": 0.09, "in_the_perfect_film_in_r²SCAN": {"C_Q_MHz": 9.2, "η": 0.51}, "C_Q_MHz": {"r²SCAN": 10.3, "LAK": -11.3, "HSE06": -11.0}, "η": {"r²SCAN": 0.97, "LAK": 0.91, "HSE06": 0.96}}, {"nucleus": "⁷¹Ga of atom 27", "is": "a metal with a share of the trapped electrons", "neighbours": "O at 1.86, 1.87 and 1.92 Å; nearest metal Ga at 2.44 Å", "from_the_defect_Å": 1.45, "in_the_perfect_film": "O at 1.79, 1.81, 1.83 and 1.88 Å; nearest metal Zn at 2.66 Å", "moved_from_there_Å": 0.48, "s_electrons_gained_in_r²SCAN": 0.07, "in_the_perfect_film_in_r²SCAN": {"C_Q_MHz": -15.1, "η": 0.94}, "C_Q_MHz": {"r²SCAN": 18.0, "LAK": 18.5, "HSE06": 18.5}, "η": {"r²SCAN": 0.67, "LAK": 0.75, "HSE06": 0.71}}], "other_atoms_within_4_Å": {"columns": "the atom (and its neighbours), its distance from the defect in Å, C_Q in MHz in the perfect film in r²SCAN, the same here in r²SCAN, LAK and HSE06, and η here in r²SCAN", "rows": ["Zn 67 (4 O) 1.93 28.5 -20.5 -20.6 -21.1 0.18", "O 93 (InGaZn2, was GaZn2) 2.15 5.47 3.18 3.00 3.26 0.55", "O 87 (InGaZn2) 2.36 2.66 3.27 2.96 3.39 0.40", "O 140 (Ga2Zn) 2.91 6.05 5.46 5.09 5.67 0.52", "O 147 (InGaZn) 3.07 4.61 4.74 4.28 4.99 0.83", "Zn 62 (4 O) 3.07 26.7 29.0 29.5 29.6 0.80", "O 101 (InGa2) 3.10 6.17 5.92 5.47 6.17 0.40", "O 116 (Ga2Zn) 3.15 4.66 4.06 3.68 4.28 0.82", "O 146 (In3Zn) 3.38 2.93 2.53 -2.30 2.74 0.96", "O 113 (InGaZn) 3.40 5.22 5.28 5.03 5.39 0.20", "O 80 (InGaZn) 3.55 5.24 4.76 4.38 4.99 0.66", "Ga 26 (4 O) 3.69 -16.4 -12.5 -12.4 -13.0 0.51", "Zn 52 (4 O) 3.71 28.2 26.4 26.7 27.0 0.88", "Ga 43 (4 O) 3.86 20.3 21.9 21.8 22.8 0.42", "Zn 63 (4 O) 3.97 28.2 15.4 16.0 15.9 0.84"]}, "run_times": ["r²SCAN ground state, with core levels and field gradients, in VASP, 2 runs (167 to 168 atoms): 510 to 583 s each on 16 vCPUs (AMD EPYC, Intel Xeon).", "LAK ground state, with core levels and field gradients, in VASP (167 atoms): 636 s on 16 vCPUs (AMD EPYC).", "HSE06 ground state, with core levels and field gradients, in VASP (167 atoms): 2,966 s on 16 vCPUs (AMD EPYC)."]}